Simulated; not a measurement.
{"formula": "Ba3Gd2MoO9", "space_group": "C2/c", "property": "altermagnetism and spin splitting", "method": {"name": "r²SCAN", "program": "dft", "known_error": "Its classing of a given order agreed with a second analysis for all 137 antiferromagnets in our tests, and r²SCAN overstated the largest splitting by 40% in the one metal that we set against photoemission (Yang et al., arXiv:2405.12575)."}, "notes": ["These values belong to the calculated collinear order, which may well not be the real one, and another order would have others.", "The remaining notes are on the crystal's structure and ground state.", "The gap in r²SCAN is typically 20 to 30% too narrow, by our tests.", "r²SCAN can choose the wrong magnetic order, or give one to a crystal that really has none."], "caution": "Some of these results are doubtful; see the notes after them.", "structure": {"cell": {"a": 10.578, "b": 6.004, "c": 14.899, "beta": 90.75}, "sites": [["Ba", "4e", 0, 0.0054, 0.25], ["Ba", "8f", 0.1652, 0.5, 0.4158], ["Gd", "8f", 0.1685, 0.4964, 0.6669], ["Mo", "4a", 0, 0, 0], ["O", "4e", 0, 0.4871, 0.25], ["O", "8f", 0.0634, 0.2634, 0.5591], ["O", "8f", 0.0913, 0.1883, 0.0838], ["O", "8f", 0.1467, -0.0012, 0.9234], ["O", "8f", 0.2274, 0.1816, 0.729]], "relaxed_in": "r²SCAN", "starting_structure": "a guess, made by putting other elements into another crystal's structure, and relaxing or resizing it with learned potentials"}, "values": {"is_altermagnet": true, "largest_spin_moment_within_a_sphere_μB": 6.8, "wave_type": "d", "mean_splitting_in_the_top_1_eV_of_filled_states_eV": 0.022, "mean_splitting_in_the_bottom_1_eV_of_empty_states_eV": 0.003, "largest_splitting_in_those_filled_states_eV": 0.16, "is_clearly_below_other_sorts_of_order": false, "best_other_order_less_best_altermagnet_meV_per_magnetic_atom": 0.0}, "ground_state": {"method": "r²SCAN", "program": "dft", "energy_above_hull_meV_per_atom": 1, "magnetic_order": "antiferromagnetic", "kind_of_order_is_decided_in_this_method": false}, "notes_on_the_results": {"notes": ["In the calculated order, spins are opposed in all of the Gd–Gd pairs at 4.24 Å and in all at 4.37 Å. The real crystal's pattern can be another.", "It is an altermagnet, of d-wave type. No translation or inversion takes one spin's atoms to the other's, but a twofold rotation does. So the two spins' bands are split, with a sign that changes across two surfaces through Γ. Of the orders that were searched, the best that isn't an altermagnet lies within 0.5 meV per Gd of it, which is too close to rank. That compares the best order of each sort on the structure and k-points of the search's rougher runs, and so leaves out what each gains by relaxing. An order that alternates from cell to cell is no altermagnet. For each of the 5 distinct ways to double the cell, the one that is most like this order was also run, with no atom moved from this order's own relaxed structure. The lowest of those, which alternates across the (001) planes, lies within 0.5 meV per Gd of it, which is too close to rank. The energy that is given for the best other order counts the lowest of the doubled cells too.", "The splittings leave out spin–orbit coupling, and are between each band and the same band of the other spin at its k-point. A mean splitting is over a mesh of 251 k-points that is skewed to keep off the planes where symmetry allows no splitting. The largest splitting found in the top 1 eV of the filled states is 0.16 eV, between −0.36 and −0.20 eV from the valence top, at a point near k = (0.43, 0.5, −0.22). Bands are paired in order of energy, which understates a splitting where they cross. Here k is in the reciprocal axes of the conventional cell.", "The remaining notes are on the crystal's structure and ground state.", "The magnetic order is undecided, since the lowest states are too close to rank with confidence.", "The gap depends on the order: in r²SCAN and on the same k-points, another state, with a net moment of 7.0 μB per formula unit, has a gap that is 0.17 eV narrower."]}, "run_times": {"this_property": ["r²SCAN single point with band energies (30 atoms, 72 k-points, bands at 125 k-points, spin-polarised): 2.7 min on 16 vCPUs (Intel Xeon).", "r²SCAN single point, 6 runs (spin-polarised): from 62 s (30 atoms, 72 k-points) to 2.2 min (60 atoms, 36 k-points) on 16 vCPUs (Intel Xeon), summing to 10 min.", "Together these used 3.4 vCPU-hours."]}}